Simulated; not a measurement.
{"formula": "Sn2MoO6", "space_group": "P4_2/mnm", "property": "lattice thermal conductivity", "of": {"temperature_K": 300}, "method": {"name": "harmonic phonons by finite displacements in r²SCAN+U", "program": "Our DFT code for the forces and phonopy 4.13 for the interpolation, with our own scripts for the force constants and sums", "known_error": "In our tests of r²SCAN, 11 of 136 crystals with a measured structure had an imaginary mode, and in 7 crystals whose lowest mode was at 20i to 73i cm⁻¹, VASP's lay within 9 cm⁻¹ of it."}, "notes": ["Its magnetic state has less symmetry than its space group, as has any distortion that comes with it, which can split modes, and where it makes two kinds of one named point, the softer is listed.", "The values leave out spin–orbit coupling.", "The remaining notes are on the crystal's structure and ground state.", "The gap in r²SCAN+U may be too narrow, but a U on Mo or W can also open a gap in a crystal that is really a metal.", "r²SCAN+U can choose the wrong magnetic order, or give one to a crystal that really has none."], "caution": "Some of these results are doubtful; see the notes after them.", "values": {"conductivity_W_per_m_K": null}, "structure": {"cell": {"a": 4.725, "c": 9.626}, "sites": [["Sn", "4e", 0, 0, 0.3329], ["Mo", "2a", 0, 0, 0], ["O", "4f", 0.3011, 0.3011, 0], ["O", "8j", 0.3061, 0.3061, 0.3344]], "relaxed_in": "r²SCAN+U (U = 2.7 eV on Mo)", "starting_structure": "a calculated one from the Alexandria database"}, "ground_state": {"method": "r²SCAN+U", "program": "our DFT code", "energy_above_hull_meV_per_atom": 17, "magnetic_order": "antiferromagnetic"}, "notes_on_the_results": {"notes": ["No conductivity was calculated, since the Boltzmann equation needs every phonon to be real.", "There are imaginary modes at 8 of the 8 wavevectors that were calculated. The lowest calculated mode is 230i cm⁻¹ at Γ. It has 86% of its kinetic energy on O and 14% on Sn. O moves furthest. So the crystal would distort at 0 K, unless zero-point motion prevents it. Heat can make such a structure stable, which harmonic phonons can't show."]}, "run_times": {"this_property": ["Our DFT code, r²SCAN+U single point, 132 runs (spin-polarised): from 39 s (36 atoms, 64 k-points) to 5.0 min (72 atoms, 32 k-points) on 16 vCPUs, summing to 4.1 h.", "Our DFT code, PBEsol+U single point, 2 runs (36 atoms, 24 k-points, spin-polarised): 27 to 31 s each on 4 vCPUs (AMD EPYC).", "Our DFT code, PBEsol+U single point (36 atoms, 90 k-points, spin-polarised): 28 s on 16 vCPUs (AMD EPYC).", "Our DFT code, PBEsol+U search for the lowest filling of the orbitals (36 atoms, 12 k-points, spin-polarised, light settings): 2.5 min on 4 vCPUs (AMD EPYC).", "Our DFT code, PBEsol+U relaxation (36 atoms, 24 k-points, spin-polarised, 5 steps): 18 s on 16 vCPUs (AMD EPYC).", "Our DFT code, PBEsol+U single point with band energies, 2 runs (36 atoms, 90 k-points, spin-polarised): 39 s (bands at 15 k-points) and 87 s (bands at 59 k-points) on 16 vCPUs (AMD EPYC).", "Our DFT code, PBEsol+U DFPT permittivity and Born charges with their ground state (36 atoms, 60 k-points, 240-point k-mesh for the field's response in a reduced basis, spin-polarised): 9.8 min on 32 vCPUs (AMD EPYC).", "phonopy, phonon spectrum and thermal properties from given force constants (18 atoms): 8 s on 4 vCPUs (Intel Xeon).", "phonopy, phonon density of states from given force constants (18 atoms): 3 s on 4 vCPUs (Intel Xeon).", "Together these used 72 vCPU-hours."]}}